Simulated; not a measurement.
{"formula": "Pd6ZnSb", "space_group": "P4/mmm", "property": "electric field gradients and quadrupole couplings", "method": {"name": "r²SCAN", "program": "our DFT code", "known_error": "In our tests on 74 crystals, 83 quadrupole couplings of various elements lay typically 10% from the measured ones, and within 25% four times in five, though small ones can be far off."}, "notes": ["The gradients are for atoms at rest. Vzz is the tensor's principal value of largest size. A coupling is the size of eQVzz/h, for the isotope's tabulated quadrupole moment Q (Stone, IAEA, INDC(NDS)-0833, 2021). A site's number counts its element's sites in the structure's order.", "Spin–orbit coupling is left out, which can move the gradients at and beside Sb. In our tests it moved some heavy elements' by next to nothing, and Bi's in Bi₂Se₃ by over half."], "caution": "Some of these results are doubtful; see the notes after them.", "structure": {"cell": {"a": 5.552, "c": 3.988}, "sites": [["Pd", "2e", 0, 0.5, 0.5], ["Pd", "4j", 0.2459, 0.2459, 0], ["Zn", "1b", 0, 0, 0.5], ["Sb", "1d", 0.5, 0.5, 0.5]], "relaxed_in": "r²SCAN", "starting_structure": "a calculated one from the Alexandria database"}, "values": {"sites": {"Pd1": {"Vzz_1e21_V_per_m2": -6.84, "asymmetry": 0.97, "isotope": "105Pd", "quadrupole_coupling_size_MHz": 109, "highest_NQR_line_MHz": 29.0}, "Pd2": {"Vzz_1e21_V_per_m2": -5.57, "asymmetry": 0.18, "isotope": "105Pd", "quadrupole_coupling_size_MHz": 89.0, "highest_NQR_line_MHz": 26.5}, "Zn": {"Vzz_1e21_V_per_m2": -0.62, "asymmetry": 0.0, "isotope": "67Zn", "quadrupole_coupling_size_MHz": 1.84, "highest_NQR_line_MHz": 0.553}, "Sb": {"Vzz_1e21_V_per_m2": 0.82, "asymmetry": 0.0, "Vzz_axis": "along c", "isotope": "121Sb", "quadrupole_coupling_size_MHz": 10.7, "highest_NQR_line_MHz": 3.22}}}, "ground_state": {"method": "r²SCAN", "program": "our DFT code", "energy_above_hull_meV_per_atom": 32, "magnetic_order": "none"}, "notes_on_the_results": {"notes": ["At Sb, a coarser mesh of k-points changes the gradient by 10%.", "By Löwdin's projections, Sb's p orbital along the axis of Vzz holds 1.02 electrons, and the two across it 1.03 each on average. These counts move charge from anions to cations, so they compare only between sites with like neighbours, and to about 0.03 electron. In our tests an imbalance of under 0.2 electron followed the gradient poorly.", "The gradient at Pd1 and Pd2 is what is left of large parts that cancel. In our repeats of gradients over 0.3 × 10²¹ V/m² that passed our other checks, our DFT code's and VASP's sizes differed by over a quarter at 3 of 36 sites of Pd and 12 of 55 of Pt.", "At Pd1, Pd2 and Zn, a coarser mesh of k-points may change the gradient by up to a quarter, or by 0.04 × 10²¹ V/m² where it is small.", "Where the asymmetry is near 1, Vzz's sign and axis say little."]}, "run_times": {"this_property": ["Our DFT code, r²SCAN single point with electric field gradients (8 atoms, 3,146 k-points): 15 s on 16 vCPUs (AMD EPYC).", "Our DFT code, r²SCAN single point with electric field gradients (8 atoms, 1,408 k-points): 47 s on 4 vCPUs (Intel Xeon).", "Our DFT code, r²SCAN single point (8 atoms, 700 k-points): 37 s on 4 vCPUs (Intel Xeon).", "Together these used 9.6 vCPU-minutes."]}}